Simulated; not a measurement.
{"material": "amorphous HfSiO₄", "defect": "interstitial Fe", "method": "These results are calculated by density functional theory, in the hybrid HSE06 unless a key names another functional. The film is modelled by 6 periodic cells, with no surface, which were chosen from 8 for a low energy, a wide gap and few dangling bonds. First the learned potential PET-MAD-S 1.6 quenched them from the melt at about 70 K/ps, with springs to keep hot anions from pairing. r²SCAN then aged each by keeping whichever of over 100 local disturbances lowered it, and r²SCAN+rVV10 relaxed it to zero stress. Plain r²SCAN then relaxed its atoms once more. Each site is a random hollow of a cell. The film only relaxes about the defect, and isn't melted or annealed with it, so an impurity that was there during growth may be bonded otherwise. The search can move the defect by a bond or more, and to another place at each charge. Our plane-wave PAW DFT code relaxed each charge at fixed volume and spin, first in r²SCAN (500 eV) from distorted starts and from the neighbouring charges' structures, and then in HSE06 (450 eV) from the best of those, at Γ. Spin–orbit coupling and zero-point motion are left out. Charged cells have Kumagai and Oba's correction, and vertical levels that of Gake et al., both in our own code, with the film's dielectric constants from perturbation theory in r²SCAN, at Γ in one to three of its cells.", "known_error": "In our tests, mostly on vacancies, H and main-group guests in oxides and nitrides, a site's thermodynamic level in HSE06 moved by 0.05 eV in VASP at the same structures (root mean square), by 0.2 in a cell four times as large, and by 0.2 with 60% more starts, which moved a mean of six sites by 0.1. Most hardly moved, and a few by 1 eV or more. Those starts moved HSE06's vertical levels by 0.4 eV, and formation energies in both HSE06 and r²SCAN by 0.2, apart from two sites in Si₃N₄. Where we compared them, HSE06's gaps of such cells lay from about 1.5 eV under measured ones (SiO₂ and AlN) to about 1 over (Nb₂O₅), so whether a level near an edge is in a real film's gap isn't settled.", "check_against_measurements": "In HSE06, eleven vertical levels in amorphous oxides were 0.9 eV from measured absorption, photoemission and detrapping energies (root mean square), which misses our bar of 0.6, though an absorption also has the attraction that these leave out. The error in a change was 1.2 eV, against 2.1 for predicting none. HSE06's thermodynamic levels in two silicate glasses failed against redox potentials in melts: under 80% of pairs were in order, and changes were worse than predicting none. A melt compensates each charge and these cells don't, and the errors follow the defect's charge, by about 1 eV for each unit.", "definitions": "A level is the Fermi level at which two relaxed charges are equal in energy, whatever barrier lies between them. A vertical level keeps the atoms of its first charge, and has no attraction between electron and hole. Each method's edges are its own highest filled and lowest empty levels of the same cell with nothing added. They can be tail states, and they and the film's own traps can lie on the miscoordinated atoms that a fast quench leaves. U is the level at which a charge gains an electron less that at which it loses one. It is given only at sites where every carrier is on or beside the defect, and the spin on the Fe changes in both steps with no bond between anions made or broken, so its mean needn't be the difference of the mean levels. A carrier counts as spread if under about half of it lies in a sphere of 15 atoms' volume. So small a cell can't hold a shallow, hydrogen-like state. A state with no unpaired electron is spin-restricted. Each method has its own state of each charge, which is the lowest that it found, except that one with a spread carrier has to be 0.7 eV lower to count, and one with a carrier trapped elsewhere 0.5 eV. Charges that weren't tried can be lower, as the film itself can trap further carriers. A bond is any contact within 0.45 Å of the covalent radii's sum that no third atom bridges at over 80°. Formation energies have the Fermi level at the method's own valence edge, and exchange atoms with bcc Fe. They leave out what the glass itself gained, where undoing the defect shows a gain. If the Fe held all the change, its formal valence would be the charge. An atom's spin or share is that in its Voronoi cell.", "charges_tried": ["+3", "+2", "+1", "0"], "charges_left_out_as_too_large_for_the_cell": ["+4"], "site": "6 of 6", "place_angstrom": [5.66, 9.01, 8.9], "the_host_cells_atoms_by_number_of_bonds_in_r2scan": {"Hf": {"5": 3, "6": 12, "7": 3}, "O": {"2": 36, "3": 36}, "Si": {"4": 18}}, "structure_before_relaxing_made_from_the_r2scan_host": {"lattice_angstrom": [[11.503, -0.005, 0.246], [-0.005, 11.708, -0.087], [0.246, -0.087, 11.244]], "positions_angstrom": {"Hf1": [4.73, 9.12, 5.4], "Hf2": [11.22, 11.03, 1.56], "Hf3": [3.26, 10.63, 8.06], "Hf4": [6.1, 2.56, 10.02], "Hf5": [11.15, 4.14, 5.41], "Hf6": [0.31, 0.24, 9.45], "Hf7": [7.0, 9.18, 3.42], "Hf8": [7.96, 3.81, 1.02], "Hf9": [5.01, 0.48, 4.88], "Hf10": [8.44, 10.36, 5.98], "Hf11": [10.75, 2.57, 1.66], "Hf12": [3.76, 6.9, 3.51], "Hf13": [0.2, 5.58, 2.58], "Hf14": [6.19, 4.19, 4.73], "Hf15": [1.15, 3.53, 7.86], "Hf16": [9.31, 4.44, 9.1], "Hf17": [8.78, 1.14, 3.91], "Hf18": [2.84, 3.65, 4.81], "O19": [5.08, 11.12, 8.54], "O20": [7.39, 2.62, 5.31], "O21": [8.07, 10.08, 10.47], "O22": [9.92, 3.2, 11.4], "O23": [4.56, 1.51, 2.3], "O24": [4.51, 2.45, 4.93], "O25": [8.38, 10.76, 4.04], "O26": [1.13, 10.72, 4.95], "O27": [1.14, 11.14, 7.56], "O28": [5.47, 7.88, 3.83], "O29": [8.85, 7.53, 6.06], "O30": [4.18, 7.17, 1.52], "O31": [2.45, 2.82, 10.64], "O32": [10.13, 10.99, 9.15], "O33": [10.37, 10.15, 6.42], "O34": [10.85, 6.95, 7.58], "O35": [1.98, 6.53, 2.33], "O36": [0.61, 4.25, 0.92], "O37": [5.68, 4.45, 6.58], "O38": [0.27, 2.0, 8.65], "O39": [9.81, 2.66, 5.28], "O40": [4.0, 8.75, 7.37], "O41": [4.64, 1.43, 10.72], "O42": [2.02, 6.72, 7.61], "O43": [6.63, 2.12, 0.71], "O44": [2.31, 2.56, 3.18], "O45": [0.53, 8.11, 9.31], "O46": [8.84, 2.58, 2.45], "O47": [6.76, 9.24, 5.72], "O48": [8.51, 5.93, 8.13], "O49": [2.34, 0.88, 1.07], "O50": [6.34, 3.58, 2.67], "O51": [1.36, 5.11, 4.4], "O52": [9.48, 10.23, 1.32], "O53": [10.56, 0.79, 2.93], "O54": [6.78, 1.02, 3.3], "O55": [6.97, 9.44, 1.51], "O56": [10.72, 6.71, 1.57], "O57": [3.85, 10.98, 6.02], "O58": [3.78, 7.14, 5.62], "O59": [7.65, 5.52, 4.67], "O60": [10.01, 5.72, 10.44], "O61": [7.64, 3.94, 10.27], "O62": [2.98, 5.41, 11.24], "O63": [4.44, 6.16, 8.07], "O64": [8.8, 0.68, 6.1], "O65": [1.87, 8.01, 0.22], "O66": [6.29, 0.24, 6.39], "O67": [1.07, 8.8, 6.71], "O68": [2.98, 0.01, 3.55], "O69": [2.47, 0.39, 9.62], "O70": [3.12, 4.03, 7.05], "O71": [11.27, 0.98, 0.4], "O72": [0.74, 10.19, 10.8], "O73": [3.01, 9.03, 3.99], "O74": [6.84, 1.36, 8.74], "O75": [4.89, 3.74, 9.03], "O76": [7.73, 10.74, 7.99], "O77": [4.26, 5.01, 4.05], "O78": [1.16, 2.95, 5.82], "O79": [8.34, 5.67, 1.42], "O80": [8.46, 7.83, 3.58], "O81": [10.28, 5.95, 4.47], "O82": [1.17, 4.69, 9.47], "O83": [10.96, 4.36, 7.49], "O84": [5.42, 10.47, 3.91], "O85": [8.8, 7.98, 0.19], "O86": [8.98, 8.61, 8.41], "O87": [11.08, 3.72, 3.33], "O88": [8.7, 2.96, 7.78], "O89": [1.09, 10.15, 2.43], "O90": [2.82, 9.36, 9.46], "Si91": [2.98, 1.28, 2.51], "Si92": [8.6, 2.3, 6.36], "Si93": [3.53, 7.18, 7.22], "Si94": [1.56, 8.88, 10.3], "Si95": [0.46, 10.25, 6.33], "Si96": [6.07, 2.03, 2.23], "Si97": [6.41, 0.03, 7.99], "Si98": [2.75, 6.85, 0.89], "Si99": [9.26, 7.24, 7.6], "Si100": [3.07, 1.34, 10.81], "Si101": [0.71, 7.64, 7.78], "Si102": [1.84, 4.31, 10.87], "Si103": [9.43, 6.55, 0.59], "Si104": [4.55, 4.57, 7.71], "Si105": [8.79, 6.67, 4.64], "Si106": [8.82, 10.08, 9.07], "Si107": [8.27, 9.43, 0.6], "Si108": [2.06, 10.32, 3.7], "Fe109": [5.66, 9.01, 8.9]}}, "gap_in_hse06_ev": 5.85, "gap_in_r2scan_ev": 4.68, "levels": [{"charges": "+3/+2", "above_valence_edge_in_hse06_ev": 0.73, "below_conduction_edge_in_hse06_ev": 5.13, "above_valence_edge_in_r2scan_ev": 0.2}, {"charges": "+2/+1", "above_valence_edge_in_hse06_ev": 4.29, "below_conduction_edge_in_hse06_ev": 1.56, "above_valence_edge_in_r2scan_ev": 3.2}, {"charges": "+1/0", "above_valence_edge_in_hse06_ev": 5.58, "below_conduction_edge_in_hse06_ev": 0.28, "above_valence_edge_in_r2scan_ev": 4.68}], "vertical_levels": [{"from_charge": "+3", "to_charge": "+2", "above_valence_edge_in_hse06_ev": 2.5, "below_conduction_edge_in_hse06_ev": 3.36}, {"from_charge": "+2", "to_charge": "+3", "above_valence_edge_in_hse06_ev": -0.54, "below_conduction_edge_in_hse06_ev": 6.4, "notes_on_hse06": ["Here it lies within the valence band."]}, {"from_charge": "+2", "to_charge": "+1", "above_valence_edge_in_hse06_ev": 5.34, "below_conduction_edge_in_hse06_ev": 0.52}, {"from_charge": "+1", "to_charge": "+2", "above_valence_edge_in_hse06_ev": 3.2, "below_conduction_edge_in_hse06_ev": 2.66}, {"from_charge": "0", "to_charge": "+1", "above_valence_edge_in_hse06_ev": 3.04, "below_conduction_edge_in_hse06_ev": 2.81}], "u_by_charge_in_hse06_ev": {"+2": 3.57, "+1": 1.28}, "states_in_hse06": [{"charge": "+3", "unpaired_electrons": 5, "carriers": "on or beside the defect", "lowest_of_the_charges_tried_at_fermi_levels": "below 0.73 eV", "formation_energy_in_r2scan_ev": -4.17, "correction_included_in_hse06_ev": 1.77, "bonds_of_the_added_Fe": "O at 1.84, O at 1.89, O at 1.92, O at 2.15 Å", "atoms_with_most_spin": [{"atom": "Fe109", "spin": 4.29}, {"atom": "O41", "spin": 0.22, "from_the_added_atom_angstrom": 1.8, "bonds": "Si at 1.62, Fe at 1.84, Hf at 2.82 Å"}, {"atom": "O74", "spin": 0.17, "from_the_added_atom_angstrom": 1.9, "bonds": "Si at 1.66, Fe at 1.92, Hf at 2.12 Å"}, {"atom": "O43", "spin": 0.15, "from_the_added_atom_angstrom": 1.9, "bonds": "Si at 1.64, Fe at 1.89, Hf at 2.26 Å"}], "unpaired_electrons_tried_in_either_method": [1, 3, 5], "starts": {"HSE06": 1, "r²SCAN": 24}, "largest_force_ev_per_angstrom": 0.011, "relaxed_positions_of_atoms_that_moved_over_0.15_angstrom": {"Hf1": [4.69, 9.36, 5.4], "Hf3": [3.43, 10.78, 8.22], "Hf4": [6.76, 2.87, 8.92], "Hf5": [11.11, 3.92, 5.44], "Hf7": [6.87, 9.5, 3.36], "Hf8": [7.89, 3.58, 1.0], "Hf9": [5.73, 0.86, 5.41], "Hf10": [8.7, 9.5, 5.76], "Hf12": [3.76, 7.05, 3.44], "Hf14": [6.07, 4.4, 4.55], "Hf16": [9.84, 4.61, 9.54], "Hf17": [8.92, 0.92, 3.88], "O19": [5.33, 11.07, 9.19], "O20": [7.05, 2.88, 5.44], "O21": [8.03, 9.75, 10.34], "O22": [9.99, 3.36, 11.4], "O23": [4.57, 1.24, 2.18], "O25": [8.54, 10.62, 4.03], "O26": [1.34, 10.75, 5.07], "O27": [1.27, 10.93, 7.65], "O28": [5.45, 8.14, 3.69], "O29": [8.96, 7.33, 6.22], "O31": [2.42, 3.13, 10.13], "O33": [10.37, 10.56, 6.31], "O34": [10.85, 6.75, 8.06], "O37": [5.47, 4.82, 6.35], "O39": [9.64, 2.4, 5.32], "O40": [3.69, 8.93, 7.27], "O41": [4.73, 1.78, 10.54], "O42": [1.94, 6.77, 7.31], "O43": [6.72, 1.65, 0.91], "O45": [0.9, 8.26, 9.22], "O46": [8.87, 2.34, 2.33], "O48": [8.57, 5.77, 8.39], "O49": [2.38, 1.44, 0.85], "O50": [6.25, 3.47, 2.59], "O51": [1.25, 4.97, 4.46], "O52": [9.49, 10.24, 1.11], "O53": [10.71, 0.7, 2.93], "O54": [6.85, 1.07, 3.52], "O55": [6.88, 10.12, 1.48], "O56": [10.44, 6.63, 1.92], "O57": [4.43, 11.21, 6.41], "O58": [3.93, 7.29, 5.56], "O59": [7.57, 5.67, 4.51], "O60": [9.83, 6.12, 10.73], "O61": [7.85, 3.83, 10.24], "O62": [2.66, 5.6, 11.04], "O63": [4.3, 6.34, 8.06], "O64": [7.96, 0.68, 5.84], "O65": [1.85, 8.16, 0.34], "O66": [6.11, 1.23, 7.51], "O67": [0.52, 8.71, 6.56], "O68": [2.53, -0.13, 2.97], "O69": [2.58, 0.61, 9.52], "O72": [0.91, 10.27, 10.81], "O74": [7.22, 0.96, 9.7], "O75": [5.15, 3.93, 8.78], "O77": [4.14, 5.08, 3.96], "O79": [8.13, 5.42, 1.56], "O80": [8.56, 8.13, 4.05], "O81": [10.23, 5.81, 4.57], "O82": [0.55, 4.64, 9.54], "O83": [10.92, 4.19, 7.49], "O84": [5.51, 10.8, 4.14], "O85": [8.27, 7.95, 0.97], "O86": [9.04, 8.63, 8.19], "O88": [8.37, 2.83, 7.73], "O89": [0.69, 9.81, 2.65], "O90": [3.15, 9.56, 9.71], "Si92": [8.29, 2.24, 6.25], "Si93": [3.45, 7.31, 7.1], "Si94": [1.8, 9.0, 10.33], "Si96": [6.04, 1.87, 2.38], "Si97": [6.6, 0.02, 8.48], "Si99": [9.28, 7.05, 7.81], "Si100": [3.12, 1.72, 10.59], "Si102": [1.6, 4.42, 10.78], "Si103": [9.12, 6.57, 0.99], "Si104": [4.49, 4.78, 7.6], "Si107": [8.13, 9.52, 0.64], "Si108": [1.89, 10.26, 3.62], "Fe109": [5.91, 12.17, 10.95]}}, {"charge": "+2", "unpaired_electrons": 4, "carriers": "on or beside the defect", "lowest_of_the_charges_tried_at_fermi_levels": "above 0.73 eV and below 4.29 eV", "formation_energy_in_r2scan_ev": -3.96, "correction_included_in_hse06_ev": 0.89, "bonds_of_the_added_Fe": "O at 1.93, O at 1.95, O at 2.02, O at 2.30 Å", "atoms_with_most_spin": [{"atom": "Fe109", "spin": 3.72}], "unpaired_electrons_tried_in_either_method": [0, 2, 4], "starts": {"HSE06": 2, "r²SCAN": 23}, "largest_force_ev_per_angstrom": 0.024, "relaxed_positions_of_atoms_that_moved_over_0.15_angstrom": {"Hf1": [4.57, 9.43, 5.22], "Hf2": [11.29, 10.89, 1.56], "Hf3": [3.49, 10.73, 8.13], "Hf4": [6.49, 2.62, 9.12], "Hf5": [11.09, 4.01, 5.47], "Hf7": [6.88, 9.49, 3.37], "Hf8": [7.84, 3.52, 1.02], "Hf9": [5.67, 0.87, 5.41], "Hf10": [8.61, 9.62, 5.79], "Hf12": [3.74, 7.06, 3.24], "Hf14": [5.93, 4.35, 4.55], "Hf15": [1.08, 3.39, 7.95], "Hf16": [9.6, 4.33, 9.41], "Hf17": [8.93, 1.0, 3.97], "Hf18": [2.84, 3.72, 4.6], "O19": [5.36, 10.65, 8.78], "O20": [6.94, 3.01, 5.68], "O21": [8.09, 9.82, 10.36], "O23": [4.58, 1.15, 2.38], "O24": [4.55, 2.37, 4.78], "O25": [8.53, 10.67, 4.05], "O26": [1.26, 10.9, 4.97], "O27": [1.24, 10.96, 7.59], "O28": [5.4, 8.2, 3.49], "O29": [8.82, 7.46, 6.26], "O30": [3.98, 7.18, 1.23], "O31": [2.18, 3.0, 10.19], "O33": [10.37, 10.45, 6.35], "O34": [10.95, 6.73, 7.62], "O35": [1.85, 6.51, 2.23], "O37": [4.4, 4.58, 5.93], "O38": [0.13, 1.83, 8.58], "O39": [9.55, 2.53, 5.42], "O40": [3.75, 8.92, 7.11], "O41": [4.77, 2.13, 10.09], "O42": [2.05, 6.77, 7.29], "O43": [6.67, 1.69, 0.98], "O44": [2.41, 2.56, 3.05], "O45": [0.71, 8.27, 9.03], "O46": [8.86, 2.37, 2.42], "O47": [6.64, 9.35, 5.64], "O48": [8.66, 5.71, 8.27], "O49": [2.71, 1.39, 0.67], "O50": [6.21, 3.47, 2.67], "O52": [9.62, 10.06, 1.1], "O53": [10.65, 0.67, 2.93], "O54": [6.88, 1.15, 3.6], "O55": [7.03, 10.13, 1.42], "O56": [10.38, 6.59, 1.81], "O57": [4.24, 11.26, 6.19], "O58": [3.87, 7.32, 5.34], "O59": [7.35, 5.73, 4.71], "O60": [9.64, 5.85, 10.67], "O61": [7.69, 3.71, 10.29], "O62": [2.56, 5.5, 10.96], "O63": [4.49, 6.36, 7.8], "O64": [7.96, 0.75, 5.89], "O65": [1.64, 8.04, 0.15], "O66": [6.1, 1.05, 7.51], "O67": [0.76, 8.74, 6.36], "O68": [2.27, -0.08, 2.74], "O69": [2.67, 0.6, 9.39], "O70": [2.96, 4.09, 7.96], "O72": [0.89, 10.24, 10.76], "O73": [2.99, 9.25, 3.81], "O74": [7.21, 0.63, 9.7], "O75": [5.64, 4.05, 8.17], "O76": [7.9, 10.55, 7.84], "O77": [4.14, 5.11, 3.57], "O78": [1.31, 3.06, 5.88], "O79": [8.07, 5.36, 1.64], "O80": [8.44, 8.12, 4.02], "O81": [10.06, 5.81, 4.59], "O82": [0.36, 4.56, 9.55], "O83": [10.81, 4.11, 7.48], "O84": [5.53, 10.85, 4.03], "O85": [8.21, 7.84, 0.85], "O86": [9.24, 8.47, 8.48], "O87": [11.0, 3.59, 3.4], "O88": [8.35, 2.72, 7.95], "O89": [0.61, 9.72, 2.66], "O90": [3.02, 9.44, 9.53], "Si91": [2.98, 1.29, 2.25], "Si92": [8.23, 2.31, 6.41], "Si93": [3.53, 7.31, 6.93], "Si94": [1.66, 8.93, 10.16], "Si96": [5.99, 1.87, 2.45], "Si97": [6.62, -0.19, 8.44], "Si98": [2.51, 6.83, 0.73], "Si99": [9.37, 7.02, 7.77], "Si100": [3.25, 1.77, 10.41], "Si101": [0.74, 7.66, 7.54], "Si102": [1.45, 4.35, 10.75], "Si103": [9.05, 6.43, 0.91], "Si104": [4.36, 4.75, 7.56], "Si105": [8.66, 6.67, 4.77], "Si106": [8.97, 9.97, 8.99], "Si108": [1.8, 10.33, 3.54], "Fe109": [6.91, 11.53, 11.35]}}, {"charge": "+1", "unpaired_electrons": 3, "carriers": "on or beside the defect", "lowest_of_the_charges_tried_at_fermi_levels": "above 4.29 eV and below 5.58 eV", "formation_energy_in_r2scan_ev": -0.76, "correction_included_in_hse06_ev": 0.24, "bonds_of_the_added_Fe": "O at 2.01, O at 2.03, O at 2.09 Å", "atoms_with_most_spin": [{"atom": "Fe109", "spin": 3.01}], "unpaired_electrons_tried_in_either_method": [1, 3, 5], "starts": {"HSE06": 1, "r²SCAN": 28}, "largest_force_ev_per_angstrom": 0.02, "relaxed_positions_of_atoms_that_moved_over_0.15_angstrom": {"Hf1": [4.62, 9.46, 5.24], "Hf2": [11.3, 10.88, 1.58], "Hf3": [3.5, 10.73, 8.18], "Hf4": [6.49, 2.69, 9.2], "Hf5": [11.05, 4.0, 5.47], "Hf6": [0.45, 0.19, 9.49], "Hf7": [7.01, 9.36, 3.45], "Hf8": [7.86, 3.55, 1.01], "Hf9": [5.61, 0.88, 5.45], "Hf10": [8.54, 10.18, 6.05], "Hf12": [3.76, 7.06, 3.28], "Hf13": [0.09, 5.47, 2.65], "Hf14": [5.92, 4.3, 4.64], "Hf15": [1.06, 3.43, 7.96], "Hf16": [9.57, 4.47, 9.38], "Hf17": [8.92, 1.01, 3.93], "Hf18": [2.82, 3.74, 4.64], "O19": [5.33, 10.69, 8.89], "O20": [6.9, 2.83, 5.71], "O21": [8.15, 9.65, 10.36], "O23": [4.59, 1.22, 2.49], "O25": [8.6, 10.66, 4.09], "O26": [1.33, 10.99, 4.99], "O27": [1.31, 11.02, 7.63], "O28": [5.38, 8.22, 3.56], "O30": [3.96, 7.21, 1.26], "O31": [2.11, 3.0, 10.2], "O32": [10.25, 10.92, 9.32], "O33": [10.46, 10.7, 6.39], "O34": [10.93, 6.81, 7.56], "O35": [1.84, 6.5, 2.27], "O37": [4.34, 4.61, 5.97], "O38": [0.15, 1.83, 8.56], "O39": [9.5, 2.48, 5.43], "O40": [3.83, 8.94, 7.14], "O41": [4.71, 2.28, 10.07], "O42": [2.03, 6.87, 7.34], "O43": [6.57, 1.93, 0.94], "O45": [0.62, 8.32, 9.05], "O46": [8.85, 2.37, 2.4], "O48": [8.66, 5.88, 8.25], "O49": [2.75, 1.48, 0.71], "O50": [6.22, 3.5, 2.8], "O51": [1.18, 5.08, 4.42], "O52": [9.66, 10.01, 1.13], "O54": [6.89, 1.17, 3.62], "O55": [7.06, 10.03, 1.52], "O56": [10.45, 6.62, 1.82], "O57": [4.23, 11.28, 6.25], "O58": [3.82, 7.33, 5.37], "O59": [7.36, 5.6, 4.82], "O60": [9.69, 5.88, 10.71], "O62": [2.56, 5.49, 11.0], "O63": [4.46, 6.38, 7.84], "O64": [8.04, 0.61, 5.97], "O65": [1.6, 8.01, 0.16], "O66": [6.11, 1.08, 7.59], "O67": [0.75, 8.85, 6.38], "O68": [2.29, -0.04, 2.74], "O69": [2.69, 0.61, 9.46], "O70": [2.93, 4.12, 8.0], "O71": [11.41, 0.94, 0.45], "O72": [0.93, 10.25, 10.79], "O73": [3.02, 9.31, 3.85], "O74": [7.13, 0.78, 9.88], "O75": [5.65, 4.08, 8.15], "O76": [7.89, 10.76, 8.03], "O77": [4.14, 5.12, 3.61], "O78": [1.28, 3.07, 5.91], "O79": [8.15, 5.36, 1.7], "O80": [8.29, 7.82, 3.66], "O81": [10.04, 5.73, 4.53], "O82": [0.35, 4.62, 9.55], "O83": [10.78, 4.15, 7.48], "O84": [5.59, 10.86, 4.14], "O85": [8.23, 7.8, 0.84], "O86": [9.21, 8.69, 8.15], "O87": [11.02, 3.55, 3.41], "O88": [8.35, 2.72, 7.98], "O89": [0.65, 9.76, 2.7], "O90": [2.98, 9.38, 9.5], "Si91": [3.0, 1.34, 2.29], "Si92": [8.22, 2.22, 6.47], "Si93": [3.53, 7.34, 6.96], "Si95": [0.54, 10.45, 6.29], "Si96": [6.02, 1.91, 2.46], "Si97": [6.57, -0.07, 8.66], "Si98": [2.49, 6.84, 0.77], "Si100": [3.24, 1.82, 10.43], "Si101": [0.71, 7.74, 7.55], "Si102": [1.42, 4.37, 10.76], "Si103": [9.09, 6.45, 0.96], "Si104": [4.33, 4.77, 7.59], "Si105": [8.63, 6.61, 4.67], "Si106": [8.99, 10.01, 9.06], "Si108": [1.84, 10.38, 3.57], "Fe109": [6.89, 11.57, 11.66]}}, {"charge": "0", "unpaired_electrons": 4, "carriers": "on or beside the defect", "lowest_of_the_charges_tried_at_fermi_levels": "above 5.58 eV", "formation_energy_in_r2scan_ev": 3.91, "bonds_of_the_added_Fe": "O at 2.18, O at 2.24, O at 2.35, Hf at 2.97 Å", "atoms_with_most_spin": [{"atom": "Fe109", "spin": 3.7}], "unpaired_electrons_tried_in_either_method": [0, 2, 4], "starts": {"HSE06": 2, "r²SCAN": 20}, "largest_force_ev_per_angstrom": 0.009, "relaxed_positions_of_atoms_that_moved_over_0.15_angstrom": {"Hf1": [4.79, 9.12, 5.56], "Hf4": [5.96, 2.76, 10.02], "Hf10": [8.33, 10.59, 6.05], "Hf14": [6.08, 4.37, 4.81], "Hf15": [1.02, 3.61, 7.78], "Hf16": [9.15, 4.64, 8.97], "O20": [7.01, 2.8, 5.59], "O24": [4.34, 2.41, 5.01], "O27": [1.12, 10.97, 7.6], "O29": [9.04, 7.45, 6.05], "O33": [10.28, 10.6, 6.4], "O34": [10.53, 6.98, 8.18], "O37": [5.44, 4.79, 6.63], "O39": [9.5, 2.9, 5.13], "O40": [3.14, 8.8, 7.2], "O42": [1.58, 6.57, 7.14], "O43": [6.53, 2.27, 0.76], "O45": [1.0, 8.16, 9.15], "O48": [8.17, 6.14, 8.19], "O52": [9.59, 10.17, 1.21], "O60": [9.89, 5.64, 10.5], "O63": [3.91, 6.29, 8.15], "O64": [8.7, 0.9, 5.98], "O65": [2.05, 8.0, 0.17], "O67": [0.39, 8.69, 6.58], "O72": [0.94, 10.17, 10.75], "O74": [6.5, 1.66, 8.56], "O75": [4.74, 3.97, 9.1], "O76": [7.81, 11.14, 8.14], "O83": [10.84, 4.47, 7.41], "O86": [8.75, 8.89, 8.15], "O90": [3.24, 9.5, 9.62], "Si92": [8.4, 2.49, 6.31], "Si93": [3.1, 7.17, 7.06], "Si94": [1.88, 8.93, 10.26], "Si97": [6.36, 0.18, 8.01], "Si99": [9.05, 7.36, 7.64], "Si101": [0.49, 7.61, 7.74], "Si104": [4.32, 4.74, 7.75], "Fe109": [5.1, 8.92, 8.51]}}]}